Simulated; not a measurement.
{"formula": "PbCo2(HPO4)(PO4)(OH)·H2O", "space_group": "P2_1/m", "property": "orbital make-up of the electronic states", "method": {"name": "r²SCAN+U (U = 2.3 eV on Co), with Löwdin's projections of the states", "program": "our DFT code", "known_error": "In our tests on eleven compounds of Cr to Ni, VASP's U, which acts on other orbitals than our DFT code's, gave the d states 1 to 9 points more of the valence edge, in one made the lowest empty state another band's, and moved the d states' centre up by up to 0.4 eV and the anion's p down by up to 0.6 in the five where those were compared, while another choice of orbitals often changes a share by 10 to 60% of itself."}, "notes": ["Our DFT code projects the states on free atoms' orbitals, made orthogonal by Löwdin's method, and our own script averages over energy, so counts and shares are approximate.", "A shell's centre is the mean energy of the middle 80% of its filled states, over all its element's atoms, and its marks are the means around their 10% and 90% points. Its count includes its share of the bonds, so a formally empty shell has one too.", "What a shell has below the lowest energy that is counted, as in the 2s bands of N, O and F, is left out, so its count can be short.", "Energies are from the valence-band top, and states are counted down to −12 eV, or −17 for Pb 6s. A shell may have gaps between its marks, so its centre is a mean and needn't be a level. Weight in a distant band can pull a mark far out, and the centre too.", "The U lowers the filled states of the shell that it acts on and raises the empty ones, so these figures depend on its size.", "The shares of the highest filled and the lowest empty state are means over any states that are degenerate with them. Those within 0.3 eV can differ, since a flatter band nearby can outweigh that state.", "The rest of the states lies in shells that aren't named, such as most elements' outer s, or in no orbital, as between the atoms. Most metals' empty p shells aren't projected on, so their neighbours' counts and shares take in part of that weight.", "These states are calculated without spin–orbit coupling, which would split Pb 6p.", "The remaining notes are on the crystal's structure and ground state.", "In our tests on oxides, the gap in r²SCAN with a U missed measured ones by 0.5 eV on average, and was about as often too wide as too narrow.", "r²SCAN+U can choose the wrong magnetic order, or give one to a crystal that really has none."], "caution": "The crystal's structure or ground state is in some doubt; see the notes after the results.", "structure": {"cell": {"a": 7.45, "b": 6.302, "c": 8.927, "beta": 114.03}, "sites": [["Pb", "2e", 0.4905, 0.25, 0.2651], ["Co", "2a", 0, 0, 0], ["Co", "2c", 0, 0, 0.5], ["H", "2e", 0.0521, 0.25, 0.2849], ["H", "2e", 0.2531, 0.25, 0.4623], ["H", "2e", 0.589, 0.25, 0.8825], ["H", "2e", 0.8075, 0.25, 0.1087], ["P", "2e", 0.2741, 0.25, 0.8248], ["P", "2e", 0.7106, 0.25, 0.6614], ["O", "2e", 0.1078, 0.25, 0.4123], ["O", "2e", 0.1793, 0.25, 0.9485], ["O", "2e", 0.4961, 0.25, 0.5347], ["O", "2e", 0.5052, 0.25, 0.9424], ["O", "2e", 0.842, 0.25, 0.5634], ["O", "2e", 0.9361, 0.25, 0.1075], ["O", "4f", 0.2341, 0.0472, 0.7229], ["O", "4f", 0.2509, 0.5525, 0.2265]], "relaxed_in": "r²SCAN+U (U = 2.3 eV on Co)", "starting_structure": "a measured one from the Crystallography Open Database"}, "values": {"filled_shells": {"Pb 6s": {"electrons_per_atom": 1.9, "centre_eV": -5.59, "lower_mark_eV": -8.4, "upper_mark_eV": -1.2}, "Pb 6p": {"electrons_per_atom": 0.8, "centre_eV": -4.22, "lower_mark_eV": -7.3, "upper_mark_eV": -1.7}, "Co 3d": {"electrons_per_atom": 7.2, "centre_eV": -2.28, "lower_mark_eV": -5.2, "upper_mark_eV": -0.3}, "H 1s": {"electrons_per_atom": 0.3, "centre_eV": -7.91, "lower_mark_eV": -9.8, "upper_mark_eV": -4.6}, "P 3p": {"electrons_per_atom": 1.1, "centre_eV": -5.85, "lower_mark_eV": -8.0, "upper_mark_eV": -3.2}, "O 2p": {"electrons_per_atom": 5.1, "centre_eV": -3.88, "lower_mark_eV": -7.6, "upper_mark_eV": -1.3}}, "shares_within_0.3_eV_of_the_valence_band_top_percent": {"Co 3d": 67, "O 2p": 29, "Pb 6s": 1, "the rest": 2}, "shares_within_0.3_eV_of_the_conduction_band_bottom_percent": {"Co 3d": 95, "O 2p": 3, "the rest": 1}, "shares_of_the_highest_filled_state_percent": {"Co 3d": 58, "O 2p": 39, "the rest": 3}, "shares_of_the_lowest_empty_state_percent": {"Co 3d": 96, "O 2p": 2, "the rest": 1}, "other_spins_edge_below_the_valence_band_top_eV": 0.0, "other_spins_edge_above_the_conduction_band_bottom_eV": 0.18, "top_and_bottom_have_opposite_spins": true}, "ground_state": {"method": "r²SCAN+U", "program": "our DFT code", "energy_above_hull_meV_per_atom": 0, "magnetic_order": "ferrimagnetic", "kind_of_order_is_decided_in_this_method": false}, "notes_on_the_results": {"notes": ["The remaining notes are on the crystal's structure and ground state.", "The magnetic order is undecided, since the lowest states are too close to rank with confidence.", "The electrons with a U may settle in several states, and this is the lowest that a search found in this cell."]}, "run_times": {"this_property": ["Our DFT code, r²SCAN+U single point with density of states (38 atoms, 48 k-points, 504-point k-mesh for the density of states, spin-polarised): 4.0 min on 16 vCPUs (AMD EPYC)."]}}